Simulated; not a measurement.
{"formula": "Cs2NbNiS4", "space_group": "Fddd", "property": "relaxed structure and formation energy", "method": {"name": "r²SCAN+rVV10", "program": "dft"}, "notes": ["A learned potential took the relaxation's first steps, and DFT finished it. No distortion of lower symmetry was looked for, except any that an order of spins or orbitals brings, so the crystal may be unstable against one.", "The hull is built from a list of measured and predicted phases of these elements, in the same method. Most of those were relaxed by a learned potential and then loosely by DFT, which in a few left the potential's cell as it was.", "In our tests the cohesive energies of 22 transition metals missed by 0.4 eV per atom on average, and a compound carries its elements' errors in proportion.", "Our list of phases has no other structure of this formula, so none was compared.", "Its gap is called direct or indirect in the zone of the magnetic cell, which is twice as large as the crystal's primitive cell and folds its bands.", "r²SCAN's large moments can open a gap in a chalcogenide or pnictide of Fe, Co or Ni that is really a metal, as FeSe is, though a real gap may also be over twice as wide.", "r²SCAN+rVV10 can choose the wrong magnetic order, or give one to a crystal that really has none."], "values": {"formation_energy_eV_per_atom": -1.263, "energy_above_hull_meV_per_atom": 14, "cohesive_energy_eV_per_atom": 4.46, "band_gap_eV": 0.64, "gap_is_direct": true, "least_direct_gap_eV": 0.64, "density_g_per_cm3": 3.81, "volume_Å3_per_atom": 29.76, "magnetic_order": "antiferromagnetic", "kind_of_order_is_decided_in_this_method": true, "net_moment_μB_per_formula_unit": 0.0, "dimensions_of_bonding": 3, "is_polar": false, "nearest_neighbours_Å": {"Ni–S": 2.28, "Nb–S": 2.29, "Cs–S": 3.57}, "neighbours": {"Cs": "8 S at 3.57 to 3.81 Å", "Ni": "4 S at 2.28 Å and 2 Nb at 2.79 Å [NiS₄ tetrahedron, angles 105 to 113°]", "Nb": "4 S at 2.29 Å and 2 Ni at 2.79 Å [NbS₄ tetrahedron, angles 104 to 114°]", "S": "1 Ni at 2.28 Å, 1 Nb at 2.29 Å (Ni–S–Nb 75°) and 4 Cs at 3.57 to 3.81 Å"}, "lowest_mixture_of_other_formulas": [{"formula": "Cs2Ni3S4", "space_group": "Fmmm", "share_of_atoms": 0.375, "formation_energy_eV_per_atom": -0.908, "structure_is_from": "the Materials Project"}, {"formula": "Cs3NbS4", "space_group": "Pnma", "share_of_atoms": 0.333, "formation_energy_eV_per_atom": -1.522, "structure_is_from": "Alexandria"}, {"formula": "CsNb2S4", "space_group": "Pbcm", "share_of_atoms": 0.292, "formation_energy_eV_per_atom": -1.47, "structure_is_by_analogy": true}], "energy_above_that_mixture_meV_per_atom": 14}, "structure": {"origin_choice": 2, "cell": {"a": 5.582, "b": 13.78, "c": 24.763}, "sites": [["Cs", "16g", 0.125, 0.125, 0.4484], ["Ni", "8a", 0.125, 0.125, 0.125], ["Nb", "8b", 0.125, 0.125, 0.625], ["S", "32h", 0.1223, 0.2838, 0.3225]], "relaxed_in": "r²SCAN+rVV10", "before_relaxation": {"source": "a calculated one from the Alexandria database", "space_group": "Fddd", "origin_choice": 2, "cell": {"a": 5.618, "b": 14.317, "c": 25.461}, "sites": [["Cs", "16g", 0.125, 0.125, 0.4492], ["Ni", "8a", 0.125, 0.125, 0.125], ["Nb", "8b", 0.125, 0.125, 0.625], ["S", "32h", 0.1202, 0.2851, 0.3247]]}}, "notes_on_the_results": {"notes": ["Through its 4 S, Ni shares edges with 2 Nb. Through its 4 S, Nb shares edges with 2 Ni. That count leaves out Cs.", "The formation energy is relative to bcc Cs, ferromagnetic fcc Ni, bcc Nb and orthorhombic S₈.", "The relaxed crystal is itself among the listed phases, one from Alexandria."], "on_the_method": {"known_error": "On compounds with a large volume per atom in our tests, it missed measured formation enthalpies by 0.06 eV per atom and volumes by 1.7% on average. Its competing phases and elements may have used any of our builds. Put on one zero, their energies agreed within 0.13 meV per atom in nine of ten, but about one magnetic run in fifty ended in another state."}}, "run_times": {"relaxation_and_ground_state": ["The learned potential PET-OMat, first guess at the structure, which DFT may not use (16 atoms): 9 s on 4 vCPUs (Intel Xeon).", "r²SCAN+rVV10 single point, 3 runs (16 atoms, spin-polarised): from 42 s (120 k-points) to 50 s (20 k-points) on 4 vCPUs (Intel Xeon), summing to 2.3 min.", "r²SCAN+rVV10 single point (32 atoms, 60 k-points, spin-polarised): 5 s on one H100 GPU.", "r²SCAN+rVV10 relaxation (16 atoms, 40 k-points, spin-polarised, 6 steps): 1.8 min on 4 vCPUs (AMD EPYC 7R13).", "r²SCAN+rVV10 single point (16 atoms, 48 k-points, light settings): 11 s on 4 vCPUs (AMD EPYC).", "r²SCAN+rVV10 single point, 7 runs (spin-polarised, light settings): from 14 s (16 atoms, 48 k-points) to 96 s (32 atoms, 36 k-points) on 16 vCPUs, summing to 4.8 min.", "r²SCAN+rVV10 single point with band energies, 2 runs (32 atoms, 60 k-points, spin-polarised): 2.0 min (bands at 48 k-points) and 3.3 min (bands at 69 k-points) on 16 vCPUs.", "Together these used 3.0 vCPU-hours and 5 s of an H100."]}}